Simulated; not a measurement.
{"formula": "BeSiAs2", "space_group": "I-42d", "property": "vacancy", "of": {"defect": "Be vacancy", "charge": 0}, "method": {"name": "r²SCAN supercell, relaxed in a fixed cell", "program": "dft", "known_error": "In 25 pure metals the vacancy's energy was 0.3 eV from the measured one on average and up to 1.1 eV off, and five vacancies other than O's in compounds with a gap were 0.2 to 1.1 eV too low; no alloy or metallic compound was checked, and of magnetic compounds only two oxides, whose O vacancies were 0.3 and 0.9 eV too high."}, "notes": ["It is in a supercell of 64 atoms that repeats every 10.7 Å.", "In the compound the chemical potential of Be is at most its element's, and wherever it is lower, the vacancy costs less by as much.", "Only the neutral defect was calculated, though in a crystal with a gap a charged one may cost less.", "The remaining notes are on the crystal's structure and ground state.", "The gap in r²SCAN is typically 20 to 30% too narrow, by our tests."], "caution": "Some of these results are doubtful; see the notes after them.", "values": {"formation_energy_with_its_atom_put_in_its_element_eV": 2.86, "the_same_with_no_atom_moved_eV": 2.98, "element_as": "hcp Be (space group P6_3/mmc)", "change_of_net_moment_muB": 0.0}, "structure": {"cell": {"a": 5.334, "c": 10.646}, "sites": [["Be", "4a", 0, 0, 0], ["Si", "4b", 0, 0, 0.5], ["As", "8d", 0.2331, 0.25, 0.125]], "relaxed_in": "r²SCAN", "starting_structure": "a calculated one from the Materials Project"}, "ground_state": {"method": "r²SCAN", "program": "dft", "energy_above_hull_meV_per_atom": 0, "magnetic_order": "none"}, "notes_on_the_results": {"notes": ["The energy with no atom moved is rough, since it adds the gain by relaxing as found on the relaxation's coarser k-points.", "Relaxing moves the nearest atoms: 4 As by 0.09 Å inwards.", "The crystal's gap in r²SCAN is 1.32 eV, and the vacancy leaves 2.0 empty states about 0.1 eV above the valence band.", "The final run's finer k-points raised the vacancy's energy by 0.13 eV, which is included. A learned potential (PET-OMat) gave DFT its first guess, and found no other low minimum by pushing the atoms around this vacancy. Two further starting structures for DFT had a new bond between two of the vacancy's anions. Those gave no clearly lower form."]}, "run_times": {"this_property": ["The learned potential PET-OMat, relaxations of a supercell with a vacancy (63 atoms, 1 defect position): 20 s on 16 vCPUs (AMD EPYC).", "r²SCAN relaxation in a fixed cell, 4 runs (9 k-points): from 23 s (63 atoms, 4 steps) to 74 s (63 atoms, 7 steps) on 16 vCPUs (Intel Xeon), summing to 3.4 min.", "r²SCAN single point, 8 runs (63 atoms): from 24 s (9 k-points) to 1.8 min (9 k-points, spin-polarised) on 16 vCPUs, summing to 6.6 min.", "r²SCAN single point, 2 runs (8 atoms): 4 s (128 k-points) and 5 s (72 k-points) on 4 vCPUs (Intel Xeon 6975P-C).", "Together these used 2.8 vCPU-hours.", "Its runs, timed or not, include those on the perfect crystal, but not any shared ones behind its element's energy."]}}